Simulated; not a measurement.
{"formula": "Ba2NiWO6", "space_group": "Fm-3m", "property": "relaxed structure and ground state", "method": {"name": "revPBE", "program": "dft", "in_general": "The crystal is relaxed with density functional theory in a plane-wave PAW code, using revPBE, a GGA functional, with spin. DFT starts from a learned potential's guess (PET-MAD or PET-OMat) where that lies near the starting structure, and from the starting structure too where the guess goes far. A few collinear magnetic orders are tried wherever a moment survives, and the relaxation keeps the starting symmetry unless such an order lowers it. All this is at 0 K, for perfectly ordered crystals, without zero-point energy, spin–orbit coupling, a Hubbard U or long-range dispersion forces."}, "values": {"volume_Å3_per_atom": 13.76, "density_g_per_cm3": 7.4, "formation_energy_eV_per_atom": -2.139, "band_gap_eV": 1.58, "least_direct_gap_eV": 1.61, "magnetic_order": "antiferromagnetic", "net_spin_moment_μB_per_formula_unit": 0.0, "largest_atomic_spin_moment_μB": 1.58}, "structure": {"cell": {"a": 8.195}, "sites": [["Ba", "8c", 0.25, 0.25, 0.25], ["Ni", "4a", 0, 0, 0], ["W", "4b", 0.5, 0.5, 0.5], ["O", "24e", 0.262, 0, 0]], "relaxed_in": "revPBE", "starting_structure": "a measured one from the Crystallography Open Database", "before_relaxation": {"space_group": "Fm-3m", "cell": {"a": 8.064}, "sites": [["Ba", "8c", 0.25, 0.25, 0.25], ["Ni", "4a", 0, 0, 0], ["W", "4b", 0.5, 0.5, 0.5], ["O", "24e", 0.253, 0, 0]]}}, "measured": ["Measured at an unlisted temperature: a = 8.064 Å (Nomura and Kawakubo, Journal of the Physical Society of Japan 17, 1771, 1962; COD 1541639). The relaxed volume is 5.0% larger. In the measured cell, the relaxed fractional coordinates put every atom within 0.08 Å of its measured place. One Ni atom's 6 nearest O in the measured crystal lie at a mean of 2.04 Å, and in the relaxed one the same atoms lie at a mean of 2.15 Å. One W atom's 6 nearest O in the measured crystal lie at a mean of 1.99 Å, and in the relaxed one the same atoms lie at a mean of 1.95 Å. Either the calculation or the measurement may be at fault, since published coordinates are often much less sure than the cell."], "notes_on_the_results": {"notes": ["Relaxed Ba₂NiWO₆: space group Fm-3m, 10 atoms in the primitive cell, 13.76 Å³ per atom, 7.40 g/cm³", "Neighbours: Ba has 12 O at 2.90 Å [BaO₁₂ cuboctahedron]. Ni has 6 O at 2.15 Å [NiO₆ octahedron]. W has 6 O at 1.95 Å [WO₆ octahedron]. O has 1 W at 1.95 Å, 1 Ni at 2.15 Å (W–O–Ni 180°) and 4 Ba at 2.90 Å. The shortest Ba–Ni distance is 3.55 Å and Ba–W 3.55 Å.", "Formation energy: −2.139 eV per atom, from bcc Ba (space group Im-3m), ferromagnetic fcc Ni (space group Fm-3m), bcc W (space group Im-3m) and O₂ molecules.", "Magnetism: antiferromagnetic, with no net moment. Spins are opposed in half of the Ni–Ni pairs at 5.79 Å and in all at 8.20 Å. The spins form alternating (111) layers, 4.7 Å apart. The moments within atomic spheres, whose radii are about 0.4 of each atom's shortest bond and so grow with it, are Ni ±1.58, O ±0.04 μB.", "This is the lowest state found from four collinear starts. On the structure relaxed from parallel spins, rougher runs with fewer k-points give the states these energies in meV per Ni, by the share of Ni–Ni pairs that are opposed: this order (half at 5.79 Å), −39; 2/3 at 5.79 Å, −0.9; parallel, 0; no moments, +885. With the full k-points, and relaxed only where that promised a gain, this state lies 40 meV per Ni below parallel spins. Relaxing this order promised next to no gain, so its structure is the one to which the parallel start relaxed. In the list, the state at +885 is a metal.", "Band gap (revPBE): 1.58 eV, indirect. The least direct gap is 1.61 eV. That is in the zone of the magnetic cell, which is twice as large as the crystal's primitive cell and folds its bands."]}, "run_times": {"this_calculation": ["revPBE single point, 7 runs: from 5 s (10 atoms, 4×4×4 k-mesh, light settings) to 70 s (20 atoms, 196 k-points, spin-polarised) on 4 vCPUs, summing to 2.1 min.", "revPBE relaxation (10 atoms, 4×4×4 k-mesh, spin-polarised, 4 steps): 12 s on 4 vCPUs (Intel Xeon).", "revPBE single point with band energies, 3 runs (20 atoms, 196 k-points, spin-polarised): from 9 s (bands at 30 k-points) to 17 s (bands at 43 k-points) on 16 vCPUs (AMD EPYC), summing to 39 s.", "Together these used 20 vCPU-minutes."]}}